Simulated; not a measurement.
{"formula": "Sr6Sn2NS", "space_group": "Fm-3m", "property": "Bader charges", "method": {"name": "r²SCAN+rVV10, with Bader's analysis of the density", "program": "our DFT code", "known_error": "In our tests on over 100 crystals, our DFT code's and VASP's mean charges of an element differed by 0.01 e in the median, and by about 0.3 e at most, in perchlorates, where our DFT code's match a calculation with all the electrons."}, "notes": ["A Bader charge is not an oxidation state: in a salt it's usually smaller, and in an alloy it also counts how the atoms share the space.", "Our own script averages the atoms' charges, and gives any maximum of the density on a bond between two like atoms of a non-metal or metalloid to those atoms.", "Electrons between the atoms, as in an electride, count as an atom's unless the density has a maximum there.", "The values leave out spin–orbit coupling."], "values": {"mean_charges_e": {"Sr": 1.35, "Sn": -2.24, "N": -2.03, "S": -1.59}, "mean_basin_volumes_Å3": {"Sr": 21.7, "Sn": 66.6, "N": 20.2, "S": 31.6}}, "structure": {"cell": {"a": 10.804}, "sites": [["Sr", "24e", 0.2359, 0, 0], ["Sn", "8c", 0.25, 0.25, 0.25], ["N", "4a", 0, 0, 0], ["S", "4b", 0.5, 0.5, 0.5]], "relaxed_in": "r²SCAN+rVV10", "starting_structure": "a calculated one from the Alexandria database"}, "ground_state": {"method": "r²SCAN+rVV10", "program": "our DFT code", "energy_above_hull_meV_per_atom": 45, "magnetic_order": "none"}, "run_times": {"this_property": ["Our DFT code, r²SCAN+rVV10 single point with Bader charges (10 atoms, 7×7×7 k-mesh): 19 s on 4 vCPUs (AMD EPYC)."]}}